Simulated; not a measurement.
{"defect": "interstitial N", "place": "0.6 Å into the amorphous HfO₂ from interface 2, amorphous InGaZn₄O₇ over amorphous HfO₂", "stack": "amorphous HfO₂ on amorphous InGaZn₄O₇", "series": ["an interstitial at one place by the interface (at atom O188) in a stack of amorphous HfO₂ on amorphous InGaZn₄O₇, by its element"], "model": "The clean cell has 263 atoms and is 11.0 × 11.0 Å in the plane. It repeats 14 Å of amorphous InGaZn₄O₇ and 12 Å of amorphous HfO₂, with no vacuum. The periodic stack has 14 Å of amorphous InGaZn₄O₇ and 12 Å of amorphous HfO₂, with two abrupt interfaces and no hydrogen. Both glasses were melted and quenched together, with walls to keep their cations from mixing, on the learned potential NEP89, and then annealed on the learned potential PET-MAD, while a restraint kept the layers from polarising along the normal. This one was chosen from 10 that r²SCAN relaxed, by their energies, gaps, built-in fields and odd coordinations. r²SCAN aged it by keeping whichever of 560 local disturbances lowered it, and relaxed its atoms and its period at a fixed area. It is one model of many possible local structures.", "method": "Plane-wave PAW DFT in our DFT code, with waves that fade out about a cutoff of 510 eV and end at 561, the one k-point (¼, ¼, ¼) and 0.01 eV of Gaussian smearing. The meta-GGA r²SCAN and the screened hybrid HSE06 each relaxed all the atoms, at a fixed lattice. The learned potential PET-MAD, which knows no charge, relaxed 80 starts near this site and proposed 32 forms. Rough neutral single points, and then the relaxed states' orbitals, suggested which charges could be stable with the Fermi level between about -0.2 and 4.1 eV on HSE06's scale below. No charge past ±4 was tried, nor past ±2 in a cell that differs from the clean one only by an O atom or an added H. This case is an exception, as its search went on to +5. r²SCAN relaxed the likeliest forms, and some that were built by rule, with the charge +5, +4, +3, +2, +1, 0, −1, −2 or −3. In each charge that it held, it also relaxed any new form among the lowest two that another learned potential found from those forms and 32 or more distortions. That search had two rounds, whose starts and forms are counted together, repeats included. The second had more and other distortions, and handed up to twice as many forms to r²SCAN. In the end, in the model of the images, one Gaussian and its dipole were replaced, unless that gave a lower energy, by three Gaussian charges of either sign, at the defect's centre and 4 Å above and below it, which add up to its own and are fitted to the far atoms' potential. The forms were then ranked again. HSE06 relaxed the lowest of them and further starts, with the charge +5, +4, +3, +2, +1, 0 or −1. Each charge's lowest state was then solved again, in every functional, with a free spin and a search for lower electronic states. A charge counts only if it stays at the defect. Its periodic images are removed by this study's own solution of Komsa and Pasquarello's model, with a Gaussian charge and a fitted dipole between layers of calculated permittivity, lined up at the far atoms. As a check, HSE06 relaxed each state again in a cell of twice the area, without that search. A layer's band edges are calculated apart, in the same functional on a k-mesh, and lined up by the potential at its inner atoms. They are the bulk material's, and lack a thin layer's confinement, though a monolayer's are those of the lone sheet. A crystal's have r²SCAN's shift from spin–orbit coupling, which nothing else has, and a glass's lie in the tails of its bands. No energy has vibrations or temperature.", "known_errors": "Against 10 measured levels of dangling bonds at Si and SiC under SiO₂, HSE06 was 0.58 eV off on average (28% of the gap). That failed our check, as it did no better between like cases than predicting no change. On Si its +1/0 levels were on average 0.31 eV too low (28%), and its 0/−1 levels 0.13 eV too high (12%). On SiC those of a C adatom over a second-layer C, which may not be the measured centre, were 2.01 eV too high (62%). Against 46 measured levels of main-group defects in bulk crystals, placed in the middle of such stacks' channels, HSE06 gave a value for 43, and was 0.13 eV off on average (7% of the gap). That missed our marks, but beat predicting no change between like cases. Against 24 measured levels of transition metals placed likewise, HSE06 was 0.18 eV off on average (13% of the gap). That passed our check. Against 9 measured levels in insulators, which are less surely assigned, HSE06 gave a value for 7, and was 0.54 eV off on average (8% of the insulator's calculated gap), mostly too low. That missed our marks, but beat predicting no change between like cases. Against 36 measured valence offsets at insulators, HSE06 was 0.73 eV off on average (36% of their size), mostly too low. That missed our marks, but beat predicting no change between like cases. HSE06's isotropic hyperfine couplings were a median of 22% from 9 measured ones. That missed our marks, but beat predicting no change between like cases. A 4×4 k-mesh moved r²SCAN's formation energies of seven defects by up to 0.03 eV (about 1%) in a stack on Si that is 12 Å wide, and a Si vacancy's by 0.18 eV (about 5%) in one of 11 Å. The search for forms had one round unless the method says two, and it can miss a lower one, above all in a glass. After one round, a harder search put some charge over 0.1 eV lower in r²SCAN in 18 of 70 random defects, by 0.55 eV on average (19% of those formation energies) and up to 1.3. After two, a third round did so in 8 of 50 others, by 0.47 eV on average (23% of those formation energies) and up to 1.0. A state with fewer than two unpaired electrons had our DFT code's light search for lower electronic states, and its standard one lowered none of 180 such states. In 139 defects, VASP's r²SCAN levels on the same structures differed by 0.02 eV on average (0.8% of the first layer's HSE06 gap).", "notes": ["In HSE06 these atoms have left their sites in the clean stack, by up to 2.0 Å: in charge +5, +4 and +3, Zn51; in charge +1 and 0, O120; in charge −1, O197. The energies and levels of such a charge include that rearrangement.", "In HSE06's charge −1 the added atom has pushed one of the stack's own over 2 Å away. The place given is the added atom's, and the trap may lie several Å from it.", "A cell of twice the area moves HSE06's energy of charge +2 by -0.16 eV, so the values aren't converged to better than that.", "In a cell of twice the area, charge +4 and +3 relaxed to other bonds, which is part of its change there.", "In HSE06's charge +5 and −1 the atoms that have moved or rebonded reach nearly or right across the cell, so that form may need its own periodic images. ", "The defect may have further levels in its own layer's wider gap, since a charge whose orbital lies in the bands of amorphous InGaZn₄O₇ can't be kept on it here.", "A level within about 1 eV of an edge of amorphous HfO₂ may be that of a carrier which the glass traps by itself, beside the defect.", "In charge +5 it lies 1.2 Å into the amorphous InGaZn₄O₇ from interface 2, amorphous InGaZn₄O₇ over amorphous HfO₂.", "In charge +4 it lies 1.0 Å into the amorphous InGaZn₄O₇ from interface 2, amorphous InGaZn₄O₇ over amorphous HfO₂.", "In charge +3 it lies 0.9 Å into the amorphous InGaZn₄O₇ from interface 2, amorphous InGaZn₄O₇ over amorphous HfO₂.", "In charge +2 it lies 1.0 Å into the amorphous InGaZn₄O₇ from interface 2, amorphous InGaZn₄O₇ over amorphous HfO₂.", "At a level outside the gap of amorphous InGaZn₄O₇, one of the two charges would in time give its carrier to those bands. It stays at the defect here, since this thin cell's gap is wider or its own atoms hold it."], "conventions": "Edges, levels and orbitals count from each functional's own valence edge of amorphous InGaZn₄O₇, where that layer comes nearest to the defect. A formation energy has the Fermi level there, and exchanges atoms with N₂ molecules. Atoms keep their numbers in the clean stack. The near atoms' places count from the defect's centre, with z across the layers. Each is at its periodic image nearest that, so a bond may cross the cell's edge. An IAO charge is an atom's charge in our DFT code's intrinsic atomic orbitals. A distortion includes any shift of whole layers against each other, which so small a cell can exaggerate.", "band_edges_eV": {"HSE06": {"amorphous InGaZn₄O₇": {"valence": 0.0, "conduction": 2.47}, "amorphous HfO₂": {"valence": 0.0, "conduction": 5.55}}, "HISS": {"amorphous InGaZn₄O₇": {"valence": 0.0, "conduction": 3.4}, "amorphous HfO₂": {"valence": -0.03, "conduction": 6.32}}, "TASK": {"amorphous InGaZn₄O₇": {"valence": 0.0, "conduction": 2.25}, "amorphous HfO₂": {"valence": -0.19, "conduction": 5.13}}, "r²SCAN": {"amorphous InGaZn₄O₇": {"valence": 0.0, "conduction": 1.32}, "amorphous HfO₂": {"valence": -0.11, "conduction": 4.33}}}, "lowest held charges as the Fermi level rises through the gap of amorphous InGaZn₄O₇": {"HSE06": ["+5", "+4", "+3", "+2", "0"], "HISS": ["+5", "+4", "+3", "+2", "0", "−1"], "TASK": ["+5", "+3", "+2", "+1", "−1"], "r²SCAN": ["+5", "+4", "+3", "+2"]}, "charge_transition_levels": [{"charges": "+5/+4", "eV": {"HSE06": 1.12, "HISS": 1.41, "TASK": 0.55, "r²SCAN": 0.29}, "against amorphous InGaZn₄O₇": {"in the gap": ["HSE06", "HISS", "TASK", "r²SCAN"]}, "in_HSE06": {"both_charges_can_be_the_lowest": true, "mass_weighted_distortion_angstrom_root_u": 4.5, "note": "The two charges differ in their bonds, so the distortion and any relaxation energy include that rebonding, which may have a barrier.", "from the edges of amorphous InGaZn₄O₇, eV": {"over_valence": 1.12, "under_conduction": 1.35}, "from the edges of amorphous HfO₂, eV": {"over_valence": 1.12, "under_conduction": 4.43}, "at the fixed atoms of charge +5": {"vertical_level_eV": 2.46, "relaxation_energy_eV": 1.34}}}, {"charges": "+4/+3", "eV": {"HSE06": 1.32, "HISS": 1.83, "TASK": 0.46, "r²SCAN": 0.38}, "against amorphous InGaZn₄O₇": {"in the gap": ["HSE06", "HISS", "TASK", "r²SCAN"]}, "in_HSE06": {"both_charges_can_be_the_lowest": true, "mass_weighted_distortion_angstrom_root_u": 8.0, "note": "The two charges differ in their bonds, so the distortion and any relaxation energy include that rebonding, which may have a barrier.", "from the edges of amorphous InGaZn₄O₇, eV": {"over_valence": 1.32, "under_conduction": 1.16}, "from the edges of amorphous HfO₂, eV": {"over_valence": 1.32, "under_conduction": 4.23}, "at the fixed atoms of charge +3": {"vertical_level_eV": -0.29, "relaxation_energy_eV": 1.61}, "eV in a cell of twice the area": 1.31}}, {"charges": "+3/+2", "eV": {"HSE06": 2.03, "HISS": 2.5, "TASK": 0.81, "r²SCAN": 0.92}, "against amorphous InGaZn₄O₇": {"in the gap": ["HSE06", "HISS", "TASK", "r²SCAN"]}, "in_HSE06": {"both_charges_can_be_the_lowest": true, "mass_weighted_distortion_angstrom_root_u": 15.0, "note": "The two charges differ in their bonds, so the distortion and any relaxation energy include that rebonding, which may have a barrier.", "from the edges of amorphous InGaZn₄O₇, eV": {"over_valence": 2.03, "under_conduction": 0.44}, "from the edges of amorphous HfO₂, eV": {"over_valence": 2.03, "under_conduction": 3.52}, "at the fixed atoms of charge +2": {"vertical_level_eV": 0.1, "relaxation_energy_eV": 1.93}, "eV in a cell of twice the area": 1.86}}, {"charges": "+2/+1", "eV": {"HSE06": 2.41, "HISS": 2.92, "TASK": 0.95, "r²SCAN": 1.33}, "against amorphous InGaZn₄O₇": {"in the gap": ["HSE06", "HISS", "TASK"], "over the conduction edge": ["r²SCAN"]}, "in_HSE06": {"both_charges_can_be_the_lowest": false, "mass_weighted_distortion_angstrom_root_u": 22.1, "note": "The two charges differ in their bonds, so the distortion and any relaxation energy include that rebonding, which may have a barrier.", "from the edges of amorphous InGaZn₄O₇, eV": {"over_valence": 2.41, "under_conduction": 0.06}, "from the edges of amorphous HfO₂, eV": {"over_valence": 2.41, "under_conduction": 3.14}, "eV in a cell of twice the area": 2.56}}, {"charges": "+2/0", "eV": {"HSE06": 2.39, "HISS": 2.88, "TASK": 1.44, "r²SCAN": 1.43}, "against amorphous InGaZn₄O₇": {"in the gap": ["HSE06", "HISS", "TASK"], "over the conduction edge": ["r²SCAN"]}, "in_HSE06": {"both_charges_can_be_the_lowest": true, "mass_weighted_distortion_angstrom_root_u": 22.3, "note": "The two charges differ in their bonds, so the distortion and any relaxation energy include that rebonding, which may have a barrier.", "from the edges of amorphous InGaZn₄O₇, eV": {"over_valence": 2.39, "under_conduction": 0.08}, "from the edges of amorphous HfO₂, eV": {"over_valence": 2.39, "under_conduction": 3.16}, "eV in a cell of twice the area": 2.47}}, {"charges": "+1/0", "eV": {"HSE06": 2.37, "HISS": 2.84, "TASK": 1.94, "r²SCAN": 1.54}, "against amorphous InGaZn₄O₇": {"in the gap": ["HSE06", "HISS", "TASK"], "over the conduction edge": ["r²SCAN"]}, "in_HSE06": {"both_charges_can_be_the_lowest": false, "mass_weighted_distortion_angstrom_root_u": 5.2, "from the edges of amorphous InGaZn₄O₇, eV": {"over_valence": 2.37, "under_conduction": 0.1}, "from the edges of amorphous HfO₂, eV": {"over_valence": 2.38, "under_conduction": 3.18}, "at the fixed atoms of charge 0": {"vertical_level_eV": 1.0, "relaxation_energy_eV": 1.37}, "eV in a cell of twice the area": 2.39}}, {"charges": "0/−1", "eV": {"HSE06": 2.49, "HISS": 3.14, "TASK": 1.56, "r²SCAN": 1.53}, "against amorphous InGaZn₄O₇": {"over the conduction edge": ["HSE06", "r²SCAN"], "in the gap": ["HISS", "TASK"]}, "in_HSE06": {"both_charges_can_be_the_lowest": true, "mass_weighted_distortion_angstrom_root_u": 23.5, "note": "The two charges differ in their bonds, so the distortion and any relaxation energy include that rebonding, which may have a barrier.", "from the edges of amorphous InGaZn₄O₇, eV": {"over_valence": 2.49, "under_conduction": -0.01}, "from the edges of amorphous HfO₂, eV": {"over_valence": 2.49, "under_conduction": 3.06}, "at the fixed atoms of charge −1": {"vertical_level_eV": 0.98, "relaxation_energy_eV": 1.51}}}], "U = E(q+1) + E(q−1) − 2E(q), in eV, by q": {"+4": {"HSE06": 0.2, "HISS": 0.42, "TASK": -0.09, "r²SCAN": 0.09}, "+3": {"HSE06": 0.71, "HISS": 0.67, "TASK": 0.35, "r²SCAN": 0.53}, "+2": {"HSE06": 0.38, "HISS": 0.43, "TASK": 0.14, "r²SCAN": 0.41}, "+1": {"HSE06": -0.04, "HISS": -0.09, "TASK": 0.99, "r²SCAN": 0.21}, "0": {"HSE06": 0.11, "HISS": 0.3, "TASK": -0.38, "r²SCAN": -0.01}}, "charge_states": [{"charge": "+5", "formation_energy_eV": {"HSE06": -5.48, "HISS": -7.69, "r²SCAN": -0.88}, "in_HSE06": {"net_spin_moment_mu_B": 0, "atoms": [{"atom": "N264", "bonds_angstrom": {"O193": 1.219, "O197": 1.226, "O188": 1.264}, "bond_angles_degrees": [117.3, 119.2, 123.6], "iao_charge": 0.79}, {"atom": "Ga3", "bonds_angstrom": {"O67": 1.854, "O130": 1.861, "O110": 1.876, "O204": 1.908}, "bond_angles_degrees": [102.4, 103.7, 104.8, 110.8, 113.4, 121.2], "iao_charge": 1.02, "iao_charge_in_the_clean_stack": 1.01}, {"atom": "O193", "bonds_angstrom": {"N264": 1.219, "Zn51": 2.103}, "bond_angles_degrees": [118.6], "iao_charge": -0.46, "iao_charge_in_the_clean_stack": -1.21}, {"atom": "Zn30", "bonds_angstrom": {"O231": 1.874, "O226": 1.901, "O134": 1.905}, "bond_angles_degrees": [97.3, 117.9, 144.7], "iao_charge": 1.47, "iao_charge_in_the_clean_stack": 1.5}, {"atom": "O126", "bonds_angstrom": {"Ga2": 1.854, "In18": 2.072, "Zn52": 2.188}, "bond_angles_degrees": [93.1, 116.5, 138.5], "iao_charge": -0.96, "iao_charge_in_the_clean_stack": -0.95}, {"atom": "Zn42", "bonds_angstrom": {"O198": 1.853, "O259": 1.993, "O244": 2.041, "O253": 2.206}, "bond_angles_degrees": [84.2, 94.3, 94.5, 94.7, 112.8, 152.8], "iao_charge": 1.48, "iao_charge_in_the_clean_stack": 1.48}, {"atom": "O188", "bonds_angstrom": {"N264": 1.264, "Hf180": 2.304, "Hf148": 2.381}, "bond_angles_degrees": [103.7, 112.0, 116.2], "iao_charge": -0.43, "iao_charge_in_the_clean_stack": -0.91}, {"atom": "Zn47", "bonds_angstrom": {"O124": 2.003, "O100": 2.004, "O102": 2.116}, "bond_angles_degrees": [85.7, 100.6, 162.5], "iao_charge": 1.51, "iao_charge_in_the_clean_stack": 1.5}], "new_bonds_angstrom": {"Ga3–O67": 1.85, "In18–O226": 2.41, "Zn42–O244": 2.04, "Zn42–O253": 2.21, "Zn51–O93": 2.0, "Zn51–O110": 1.93, "Zn52–O126": 2.19, "Zn59–O122": 2.24, "Zn60–O74": 2.06, "Zn61–O134": 2.23, "O188–N264": 1.26, "O193–N264": 1.22, "O197–N264": 1.23}, "broken_bonds_angstrom": {"Ga3–O193": 3.43, "Zn30–O126": 2.99, "Zn42–O188": 2.71, "Zn42–O193": 3.32, "Zn47–O67": 2.33, "Zn51–O197": 3.31, "Zn51–O226": 3.48, "Zn52–O93": 2.32, "Zn58–O197": 2.37, "Zn60–O223": 2.74, "Zn61–O193": 2.48}, "largest_move_of_a_host_atom_angstrom": {"within 5 Å": 1.62, "beyond": 0.66}, "localised_orbitals": [{"eV": 1.96, "spin": "both", "filling": 0.0, "share_on_the_near_atoms": 0.91, "largest_shares": {"N264": 0.35, "O193": 0.17, "O197": 0.16, "O188": 0.12}}], "included_correction_for_periodic_images_eV": 1.57, "near_atoms_angstrom": {"O120": [0.01, 0.23, -0.07], "Zn58": [-0.54, -0.16, 1.7], "Hf183": [1.59, 1.46, -0.31], "Hf160": [-1.11, 0.43, -1.93], "O141": [-2.6, -0.38, -0.64], "O133": [0.56, 1.68, -2.1], "Zn54": [0.84, -2.44, -1.17], "O206": [0.04, -1.13, -2.61], "O197": [-1.67, 1.91, 1.49], "O90": [-2.05, -1.3, 1.86], "O186": [2.8, 0.12, -1.36], "O244": [2.92, 0.59, 1.23], "Zn57": [-2.33, -2.25, 0.16], "O223": [0.28, 0.36, 3.29], "O260": [-1.1, -3.05, -1.09], "O214": [-2.19, 2.34, -1.53], "N264": [-2.86, 1.7, 1.74], "O188": [-3.71, 2.04, 0.87], "O193": [-3.24, 1.19, 2.78], "Hf180": [-4.38, 0.4, -0.59], "In18": [-0.57, 3.93, 2.23], "Hf148": [-2.66, 3.86, -0.25], "O231": [-3.36, -3.89, 0.31], "Zn42": [4.71, 1.53, 1.51], "O259": [-5.22, -0.13, 1.26], "O253": [5.09, 1.82, -0.64], "O134": [-3.21, -3.21, 3.06], "O226": [-2.93, 4.35, 1.94], "Zn51": [-2.77, 2.12, 4.6], "Ga2": [1.0, -4.44, 3.56], "O198": [4.53, 3.33, 1.88], "Zn30": [-3.1, -4.75, 1.95], "O126": [-0.59, -5.38, 3.44], "O130": [-4.84, -1.14, 4.19], "O110": [-3.2, 0.83, 5.97], "Zn52": [-2.11, 4.79, 4.78], "O204": [5.01, 1.58, 5.15], "Ga3": [-4.88, 0.09, 5.59], "O102": [2.85, 1.15, 7.19], "O67": [5.13, -0.77, 6.9], "Zn47": [4.35, 0.64, 8.59], "O100": [4.08, 2.48, 9.33], "O124": [-4.89, 0.16, 9.41]}}}, {"charge": "+4", "formation_energy_eV": {"HSE06": -4.36, "HISS": -6.29, "r²SCAN": -0.59}, "in_HSE06": {"net_spin_moment_mu_B": 1, "atoms": [{"atom": "N264", "bonds_angstrom": {"O193": 1.292, "O197": 1.293, "O188": 1.325}, "bond_angles_degrees": [114.5, 116.3, 121.8], "iao_charge": 0.55}, {"atom": "Ga3", "bonds_angstrom": {"O67": 1.857, "O130": 1.866, "O110": 1.873, "O204": 1.908}, "bond_angles_degrees": [102.3, 103.8, 104.6, 111.1, 112.8, 121.7], "iao_charge": 1.01, "iao_charge_in_the_clean_stack": 1.01}, {"atom": "O193", "bonds_angstrom": {"N264": 1.292, "Zn51": 1.978, "Zn61": 2.18}, "bond_angles_degrees": [103.7, 123.8, 127.9], "iao_charge": -0.66, "iao_charge_in_the_clean_stack": -1.21}, {"atom": "Zn30", "bonds_angstrom": {"O134": 1.877, "O231": 1.882, "O226": 1.889}, "bond_angles_degrees": [99.5, 117.1, 142.1], "iao_charge": 1.48, "iao_charge_in_the_clean_stack": 1.5}, {"atom": "O126", "bonds_angstrom": {"Ga2": 1.844, "In18": 2.082, "Zn52": 2.268}, "bond_angles_degrees": [91.4, 119.5, 137.7], "iao_charge": -0.96, "iao_charge_in_the_clean_stack": -0.95}, {"atom": "Zn42", "bonds_angstrom": {"O198": 1.85, "O259": 1.979, "O244": 2.072, "O253": 2.194}, "bond_angles_degrees": [84.6, 92.4, 92.6, 96.2, 111.9, 155.6], "iao_charge": 1.48, "iao_charge_in_the_clean_stack": 1.48}, {"atom": "O188", "bonds_angstrom": {"N264": 1.325, "Hf180": 2.217, "Hf148": 2.278}, "bond_angles_degrees": [104.3, 105.9, 114.4], "iao_charge": -0.49, "iao_charge_in_the_clean_stack": -0.91}, {"atom": "Zn51", "bonds_angstrom": {"O252": 1.917, "O110": 1.978, "O193": 1.978, "O93": 2.019}, "bond_angles_degrees": [98.9, 102.5, 107.3, 109.2, 110.3, 126.0], "iao_charge": 1.49, "iao_charge_in_the_clean_stack": 1.48}], "new_bonds_angstrom": {"Ga3–O67": 1.86, "In18–O226": 2.39, "Zn42–O244": 2.07, "Zn42–O253": 2.19, "Zn51–O93": 2.02, "Zn51–O110": 1.98, "Zn52–O126": 2.27, "Zn59–O122": 2.27, "Zn60–O74": 2.08, "O188–N264": 1.33, "O193–N264": 1.29, "O197–N264": 1.29}, "broken_bonds_angstrom": {"Ga3–O193": 3.39, "Zn30–O126": 2.87, "Zn42–O188": 2.65, "Zn42–O193": 3.26, "Zn51–O197": 3.24, "Zn51–O226": 3.37, "Zn60–O223": 2.74}, "largest_move_of_a_host_atom_angstrom": {"within 5 Å": 1.5, "beyond": 0.61}, "hirshfeld_spins": {"N264": 0.43, "O197": 0.15, "O193": 0.15, "O188": 0.12}, "hyperfine_couplings_MHz": [{"atom": "N264", "isotope": "N-14", "isotropic": 104.1, "principal_values": [70.6, 71.0, 170.7]}, {"atom": "In18", "isotope": "In-115", "isotropic": 116.3, "principal_values": [108.3, 109.0, 131.6]}, {"atom": "O197", "isotope": "O-17", "isotropic": -38.3, "principal_values": [-96.3, -11.3, -7.5]}, {"atom": "O193", "isotope": "O-17", "isotropic": -37.2, "principal_values": [-94.6, -10.3, -6.8]}], "localised_orbitals": [{"eV": -0.01, "spin": "up", "filling": 1.0, "share_on_the_near_atoms": 0.84, "largest_shares": {"N264": 0.3, "O197": 0.17, "O193": 0.16, "O188": 0.12}}, {"eV": 3.02, "spin": "down", "filling": 0.0, "share_on_the_near_atoms": 0.64, "largest_shares": {"N264": 0.28, "O197": 0.09, "O193": 0.09, "O188": 0.08}}], "included_correction_for_periodic_images_eV": 1.02, "near_atoms_angstrom": {"O120": [0.02, 0.21, -0.09], "Zn58": [-0.63, -0.02, 1.69], "Hf183": [1.58, 1.46, -0.32], "Hf160": [-1.12, 0.42, -1.92], "O141": [-2.61, -0.42, -0.66], "O133": [0.56, 1.67, -2.11], "Zn54": [0.84, -2.45, -1.15], "O206": [0.03, -1.14, -2.61], "O197": [-1.66, 1.95, 1.44], "O90": [-2.05, -1.28, 1.87], "O186": [2.78, 0.12, -1.39], "O244": [2.91, 0.6, 1.21], "Zn57": [-2.34, -2.26, 0.19], "O223": [0.28, 0.37, 3.29], "O260": [-1.11, -3.06, -1.08], "O214": [-2.2, 2.31, -1.53], "N264": [-2.87, 1.53, 1.62], "O188": [-3.77, 2.06, 0.8], "Hf180": [-4.36, 0.44, -0.58], "O193": [-3.3, 1.18, 2.79], "In18": [-0.62, 3.85, 2.25], "Hf148": [-2.67, 3.79, -0.19], "Zn61": [-3.86, -0.91, 2.52], "O231": [-3.33, -3.93, 0.32], "Zn42": [4.73, 1.55, 1.5], "O252": [-1.17, 3.06, 4.2], "O253": [5.04, 1.82, -0.66], "O259": [-5.25, -0.12, 1.24], "O134": [-3.08, -3.3, 3.1], "O226": [-2.94, 4.33, 1.96], "Zn51": [-2.8, 2.09, 4.47], "Ga2": [1.0, -4.46, 3.53], "O198": [4.51, 3.35, 1.89], "Zn30": [-2.97, -4.78, 1.95], "O126": [-0.57, -5.42, 3.4], "O130": [-4.82, -1.14, 4.19], "O110": [-3.19, 0.85, 5.95], "Zn52": [-2.16, 4.76, 4.79], "O93": [-4.09, 3.65, 4.51], "O204": [5.02, 1.59, 5.16], "Ga3": [-4.87, 0.1, 5.59], "O67": [5.14, -0.76, 6.91]}}, "change of HSE06's formation energy in a cell of twice the area, eV": 0.02}, {"charge": "+3", "formation_energy_eV": {"HSE06": -3.04, "HISS": -4.46, "r²SCAN": -0.21}, "in_HSE06": {"net_spin_moment_mu_B": 0, "atoms": [{"atom": "N264", "bonds_angstrom": {"O193": 1.357, "O197": 1.386, "O188": 1.391}, "bond_angles_degrees": [107.3, 109.8, 111.6], "iao_charge": 0.3}, {"atom": "Ga3", "bonds_angstrom": {"O130": 1.858, "O67": 1.865, "O110": 1.871, "O204": 1.907}, "bond_angles_degrees": [101.9, 103.7, 104.0, 112.1, 112.6, 122.1], "iao_charge": 1.0, "iao_charge_in_the_clean_stack": 1.01}, {"atom": "O193", "bonds_angstrom": {"N264": 1.357, "Zn51": 1.919, "Zn61": 2.058}, "bond_angles_degrees": [100.2, 127.4, 131.0], "iao_charge": -0.78, "iao_charge_in_the_clean_stack": -1.21}, {"atom": "Zn25", "bonds_angstrom": {"O103": 2.0, "O208": 2.014, "O246": 2.072, "O110": 2.083}, "bond_angles_degrees": [87.7, 89.0, 104.3, 105.7, 113.9, 148.4], "iao_charge": 1.5, "iao_charge_in_the_clean_stack": 1.5}, {"atom": "O87", "bonds_angstrom": {"In22": 2.071, "In16": 2.134, "In19": 2.137}, "bond_angles_degrees": [92.8, 110.9, 155.2], "iao_charge": -0.87, "iao_charge_in_the_clean_stack": -0.9}, {"atom": "Zn30", "bonds_angstrom": {"O226": 1.87, "O134": 1.873, "O231": 1.88}, "bond_angles_degrees": [104.3, 113.1, 141.2], "iao_charge": 1.47, "iao_charge_in_the_clean_stack": 1.5}, {"atom": "O126", "bonds_angstrom": {"Ga2": 1.836, "In18": 2.101, "Zn52": 2.282}, "bond_angles_degrees": [89.8, 120.7, 138.6], "iao_charge": -0.96, "iao_charge_in_the_clean_stack": -0.95}, {"atom": "Zn42", "bonds_angstrom": {"O198": 1.858, "O259": 1.972, "O244": 2.111, "O253": 2.19}, "bond_angles_degrees": [84.5, 91.1, 91.3, 95.3, 109.0, 159.7], "iao_charge": 1.48, "iao_charge_in_the_clean_stack": 1.48}], "new_bonds_angstrom": {"Ga3–O67": 1.87, "In18–O226": 2.38, "Zn42–O244": 2.11, "Zn42–O253": 2.19, "Zn51–O93": 2.03, "Zn51–O110": 2.03, "Zn52–O126": 2.28, "Zn60–O74": 2.1, "Hf180–O214": 2.5, "O188–N264": 1.39, "O193–N264": 1.36, "O197–N264": 1.39}, "broken_bonds_angstrom": {"Ga3–O193": 3.4, "Zn25–O87": 2.62, "Zn30–O126": 2.86, "Zn42–O188": 2.42, "Zn42–O193": 3.23, "Zn51–O197": 3.16, "Zn51–O226": 3.26, "Zn60–O223": 2.68}, "largest_move_of_a_host_atom_angstrom": {"within 5 Å": 1.35, "beyond": 0.62}, "localised_orbitals": [{"eV": 0.05, "spin": "both", "filling": 1.0, "share_on_the_near_atoms": 0.79, "largest_shares": {"N264": 0.24, "O197": 0.14, "O188": 0.12, "O193": 0.1}}], "included_correction_for_periodic_images_eV": 0.57, "near_atoms_angstrom": {"O120": [0.0, 0.22, -0.08], "Zn58": [-0.74, 0.12, 1.69], "Hf183": [1.58, 1.45, -0.3], "Hf160": [-1.12, 0.39, -1.92], "O133": [0.56, 1.66, -2.1], "O141": [-2.63, -0.59, -0.82], "O206": [0.08, -1.15, -2.6], "Zn54": [0.9, -2.47, -1.13], "O197": [-1.77, 2.01, 1.34], "O90": [-2.02, -1.31, 1.81], "O186": [2.8, 0.1, -1.39], "O244": [2.93, 0.61, 1.21], "Zn57": [-2.3, -2.3, 0.15], "O223": [0.25, 0.4, 3.3], "O260": [-1.03, -3.08, -1.09], "O214": [-2.42, 2.14, -1.38], "N264": [-2.99, 1.37, 1.45], "O193": [-3.28, 1.05, 2.73], "In18": [-0.67, 3.79, 2.26], "O188": [-3.95, 2.24, 0.95], "Zn61": [-3.83, -0.92, 2.51], "O231": [-3.18, -4.05, 0.22], "Zn42": [4.78, 1.59, 1.5], "O259": [-5.24, -0.1, 1.23], "O253": [5.04, 1.83, -0.66], "O134": [-3.14, -3.23, 3.06], "Zn51": [-2.88, 2.08, 4.31], "O103": [-1.24, -1.81, 5.14], "O226": [-2.95, 4.4, 2.02], "Ga2": [0.97, -4.48, 3.53], "O198": [4.47, 3.39, 1.84], "Zn30": [-2.96, -4.73, 1.96], "O208": [-0.03, 0.46, 6.28], "O126": [-0.59, -5.44, 3.4], "O130": [-4.84, -1.15, 4.2], "O110": [-3.22, 0.87, 5.91], "Zn25": [-1.78, -0.5, 6.55], "Zn52": [-2.22, 4.74, 4.77], "O204": [4.99, 1.59, 5.15], "Ga3": [-4.89, 0.1, 5.58], "In19": [1.18, -0.15, 7.92], "O246": [-2.84, -2.03, 7.46], "O67": [5.12, -0.75, 6.91], "O87": [-0.48, -1.26, 8.69], "In16": [-1.64, -3.02, 9.03], "In22": [-1.44, -0.21, 10.19]}}, "change of HSE06's formation energy in a cell of twice the area, eV": 0.01, "higher_forms_without_the_electronic_search": {"r²SCAN": [{"eV_higher": 0.2, "net_spin_moment_mu_B": 0, "new_bonds_angstrom": {"In18–O226": 2.47, "Zn51–O93": 2.1, "Zn51–O110": 2.12, "Zn52–O126": 2.26, "Zn60–O74": 2.1, "O188–N264": 1.3, "O197–N264": 1.24}, "broken_bonds_angstrom": {"Zn30–O126": 2.97, "Zn42–O188": 2.57, "Zn51–O197": 3.33, "Zn51–O226": 3.22, "Zn58–O197": 2.52, "Zn60–O223": 2.7}}, {"eV_higher": 0.48, "net_spin_moment_mu_B": 0, "new_bonds_angstrom": {"In18–O226": 2.41, "Zn30–O263": 2.22, "Zn42–O244": 2.07, "Zn42–O253": 2.12, "Zn51–O93": 2.02, "Zn51–O110": 1.96, "Zn52–O126": 2.24, "Zn54–O120": 2.1, "Zn60–O74": 2.06, "Hf183–O197": 2.27, "O188–N264": 1.28, "O193–N264": 1.25}, "broken_bonds_angstrom": {"Ga3–O193": 3.15, "Zn42–O188": 2.82, "Zn42–O193": 2.93, "Zn51–O197": 4.42, "Zn51–O226": 3.3, "Zn54–O255": 2.54, "Zn60–O223": 2.83, "O119–Hf171": 2.99, "Hf147–O229": 2.89}}, {"eV_higher": 0.59, "net_spin_moment_mu_B": 0, "new_bonds_angstrom": {"In18–O226": 2.43, "Zn51–O93": 2.09, "Zn51–O110": 2.12, "Zn52–O126": 2.26, "Zn60–O74": 2.1, "Hf148–N264": 2.3, "O188–N264": 1.31, "O197–N264": 1.2}, "broken_bonds_angstrom": {"In18–O197": 2.88, "Zn30–O126": 2.99, "Zn42–O188": 2.58, "Zn51–O197": 2.51, "Zn51–O226": 3.23, "Zn60–O223": 2.76, "Hf148–O197": 3.46}}, {"eV_higher": 1.8, "net_spin_moment_mu_B": 0, "new_bonds_angstrom": {"Zn30–O263": 2.2, "Zn57–O248": 2.13, "Zn58–N264": 2.1, "Zn61–O134": 1.99, "O90–N264": 1.22, "O141–N264": 1.33, "Hf180–O214": 2.38}, "broken_bonds_angstrom": {"Zn30–O134": 2.89, "Zn57–O90": 2.34, "Zn58–O90": 2.68, "Zn61–O90": 3.2, "O141–Hf160": 2.99}}]}}, {"charge": "+2", "formation_energy_eV": {"HSE06": -1.01, "HISS": -1.96, "r²SCAN": 0.71}, "in_HSE06": {"net_spin_moment_mu_B": 1, "atoms": [{"atom": "N264", "bonds_angstrom": {"O197": 1.325, "O188": 1.363}, "bond_angles_degrees": [106.4], "iao_charge": -0.02}, {"atom": "Zn30", "bonds_angstrom": {"O134": 1.844, "O226": 1.878, "O231": 1.881}, "bond_angles_degrees": [106.2, 119.3, 129.5], "iao_charge": 1.48, "iao_charge_in_the_clean_stack": 1.5}, {"atom": "O126", "bonds_angstrom": {"Ga2": 1.827, "In18": 2.048}, "bond_angles_degrees": [120.8], "iao_charge": -0.94, "iao_charge_in_the_clean_stack": -0.95}, {"atom": "Zn42", "bonds_angstrom": {"O198": 1.863, "O193": 1.971, "O259": 1.987}, "bond_angles_degrees": [87.0, 127.5, 144.7], "iao_charge": 1.47, "iao_charge_in_the_clean_stack": 1.48}, {"atom": "O188", "bonds_angstrom": {"N264": 1.363, "Hf180": 2.183, "Hf148": 2.289}, "bond_angles_degrees": [96.3, 114.6, 118.8], "iao_charge": -0.52, "iao_charge_in_the_clean_stack": -0.91}, {"atom": "Zn51", "bonds_angstrom": {"O193": 1.877, "O252": 1.898, "O93": 2.121, "O110": 2.253}, "bond_angles_degrees": [82.3, 94.8, 96.2, 100.8, 110.0, 161.6], "iao_charge": 1.48, "iao_charge_in_the_clean_stack": 1.48}, {"atom": "O197", "bonds_angstrom": {"N264": 1.325, "In18": 2.174, "Hf148": 2.279}, "bond_angles_degrees": [92.1, 98.0, 120.6], "iao_charge": -0.48, "iao_charge_in_the_clean_stack": -1.1}, {"atom": "O226", "bonds_angstrom": {"Zn30": 1.878, "Zn38": 1.989, "Hf148": 2.198}, "bond_angles_degrees": [97.4, 100.9, 118.3], "iao_charge": -1.16, "iao_charge_in_the_clean_stack": -1.25}], "new_bonds_angstrom": {"Ga3–O67": 2.0, "Zn51–O93": 2.12, "Zn51–O110": 2.25, "Zn60–O74": 2.13, "O188–N264": 1.36, "O197–N264": 1.32}, "broken_bonds_angstrom": {"Zn30–O126": 2.89, "Zn42–O188": 2.43, "Zn51–O197": 3.33, "Zn51–O226": 3.11, "Zn58–O197": 2.47, "Zn60–O223": 2.7}, "largest_move_of_a_host_atom_angstrom": {"within 5 Å": 1.17, "beyond": 0.26}, "hirshfeld_spins": {"N264": 0.56, "O197": 0.18, "O188": 0.12}, "hyperfine_couplings_MHz": [{"atom": "In18", "isotope": "In-115", "isotropic": 182.5, "principal_values": [174.0, 174.8, 198.8]}, {"atom": "N264", "isotope": "N-14", "isotropic": 39.9, "principal_values": [-0.7, 1.5, 118.9]}, {"atom": "O197", "isotope": "O-17", "isotropic": -25.0, "principal_values": [-90.7, 6.7, 8.8]}, {"atom": "O188", "isotope": "O-17", "isotropic": -14.7, "principal_values": [-57.3, 5.4, 7.7]}], "localised_orbitals": [{"eV": 0.63, "spin": "up", "filling": 1.0, "share_on_the_near_atoms": 0.92, "largest_shares": {"N264": 0.41, "O197": 0.21, "O188": 0.15}}, {"eV": 4.0, "spin": "down", "filling": 0.0, "share_on_the_near_atoms": 0.81, "largest_shares": {"N264": 0.42, "O197": 0.14, "O188": 0.1}}], "included_correction_for_periodic_images_eV": 0.3, "near_atoms_angstrom": {"O120": [-0.01, 0.19, -0.09], "Zn58": [-0.71, -0.03, 1.68], "Hf183": [1.59, 1.43, -0.29], "Hf160": [-1.13, 0.43, -1.91], "O141": [-2.62, -0.45, -0.68], "O133": [0.56, 1.65, -2.12], "Zn54": [0.87, -2.44, -1.12], "O206": [0.04, -1.15, -2.6], "O197": [-1.47, 2.26, 1.1], "O244": [2.77, 0.5, 1.18], "O186": [2.76, 0.1, -1.44], "O90": [-2.1, -1.33, 1.92], "Zn57": [-2.37, -2.25, 0.2], "O223": [0.24, 0.37, 3.27], "N264": [-2.49, 1.6, 1.62], "O260": [-1.09, -3.06, -1.06], "O214": [-2.2, 2.31, -1.57], "O188": [-3.58, 1.93, 0.86], "Hf180": [-4.38, 0.44, -0.53], "In18": [-0.49, 3.84, 2.24], "Hf148": [-2.64, 3.76, -0.14], "O231": [-3.32, -3.93, 0.32], "O252": [-1.24, 3.01, 4.15], "O259": [-5.27, -0.16, 1.24], "Zn51": [-2.88, 2.05, 4.11], "O226": [-2.95, 4.3, 1.97], "O134": [-2.84, -3.58, 3.24], "O193": [-4.29, 0.95, 3.53], "Ga2": [1.07, -4.47, 3.54], "Zn30": [-2.79, -4.83, 1.88], "O198": [4.63, 3.25, 2.04], "Zn42": [5.41, 1.56, 2.18], "O126": [-0.44, -5.5, 3.43], "O110": [-3.12, 0.84, 5.99], "Zn38": [-4.8, 4.24, 2.7], "O93": [-4.08, 3.74, 4.56]}}, "change of HSE06's formation energy in a cell of twice the area, eV": -0.16, "higher_forms_without_the_electronic_search": {"r²SCAN": [{"eV_higher": 0.39, "net_spin_moment_mu_B": 1, "new_bonds_angstrom": {"In18–O226": 2.39, "Zn51–O93": 2.15, "Zn51–O110": 2.29, "Zn60–O74": 2.11, "Hf148–N264": 2.22, "O188–N264": 1.38, "O197–N264": 1.31}, "broken_bonds_angstrom": {"Zn42–O188": 2.42, "Zn51–O226": 3.08, "Zn60–O223": 2.66, "Hf148–O197": 3.25}}, {"eV_higher": 0.63, "net_spin_moment_mu_B": 1, "new_bonds_angstrom": {"Zn51–O93": 2.11, "O120–N264": 1.38, "Hf183–N264": 2.2, "O197–N264": 1.32}, "broken_bonds_angstrom": {"Zn51–O197": 2.82}}, {"eV_higher": 0.84, "net_spin_moment_mu_B": 1, "new_bonds_angstrom": {"Zn54–O120": 2.23, "Zn58–N264": 2.18, "O120–N264": 1.16, "Hf146–O184": 2.7, "Hf180–O214": 2.49, "Hf183–N264": 2.64}, "broken_bonds_angstrom": {"Zn58–O120": 2.89, "O120–Hf160": 3.73, "O120–Hf183": 3.57, "O133–Hf146": 3.68, "O135–Hf166": 2.9}}, {"eV_higher": 1.22, "net_spin_moment_mu_B": 1, "new_bonds_angstrom": {"Zn27–O126": 2.21, "Zn57–O248": 2.21, "Zn58–N264": 2.14, "Zn61–N264": 2.17, "O90–N264": 1.19, "Hf171–O202": 2.52}, "broken_bonds_angstrom": {"Zn27–O90": 2.35, "Zn30–O126": 2.86, "Zn57–O90": 2.58, "Zn58–O90": 2.63, "Zn61–O90": 3.03, "O119–Hf171": 3.2}}]}}, {"charge": "+1", "formation_energy_eV": {"HSE06": 1.4, "HISS": 0.96, "r²SCAN": 2.04}, "in_HSE06": {"net_spin_moment_mu_B": 2, "atoms": [{"atom": "N264", "bonds_angstrom": {"O120": 1.223, "Zn58": 2.176, "Hf183": 2.353, "Hf160": 2.656}, "bond_angles_degrees": [91.6, 103.1, 111.5, 112.0, 118.3, 120.5], "iao_charge": -0.29}, {"atom": "O120", "bonds_angstrom": {"N264": 1.223, "Zn54": 2.124}, "bond_angles_degrees": [121.2], "iao_charge": -0.28, "iao_charge_in_the_clean_stack": -0.94}, {"atom": "Zn58", "bonds_angstrom": {"O197": 1.899, "O90": 1.925, "O223": 1.937, "N264": 2.176}, "bond_angles_degrees": [93.0, 97.4, 105.2, 106.2, 115.4, 133.2], "iao_charge": 1.47, "iao_charge_in_the_clean_stack": 1.48}, {"atom": "Hf160", "bonds_angstrom": {"O206": 2.049, "O114": 2.064, "O141": 2.09, "O133": 2.1, "O214": 2.145, "O227": 2.177, "N264": 2.656}, "iao_charge": 1.49, "iao_charge_in_the_clean_stack": 1.52}, {"atom": "Hf183", "bonds_angstrom": {"O108": 1.952, "O133": 2.035, "O244": 2.081, "O186": 2.123, "O257": 2.214, "N264": 2.353}, "iao_charge": 1.51, "iao_charge_in_the_clean_stack": 1.53}], "new_bonds_angstrom": {"Zn54–O120": 2.12, "Zn58–N264": 2.18, "O120–N264": 1.22, "Hf160–N264": 2.66, "Hf183–N264": 2.35}, "broken_bonds_angstrom": {"Zn58–O120": 2.73, "O120–Hf160": 3.41, "O120–Hf183": 3.15}, "largest_move_of_a_host_atom_angstrom": {"within 5 Å": 1.72, "beyond": 0.13}, "hirshfeld_spins": {"N264": 0.92, "O120": 0.7}, "hyperfine_couplings_MHz": [{"atom": "O120", "isotope": "O-17", "isotropic": -35.2, "principal_values": [-74.3, -62.8, 31.4]}, {"atom": "Hf183", "isotope": "Hf-177", "isotropic": 25.3, "principal_values": [20.8, 20.9, 34.3]}, {"atom": "N264", "isotope": "N-14", "isotropic": 16.2, "principal_values": [-13.0, 30.1, 31.5]}, {"atom": "Zn54", "isotope": "Zn-67", "isotropic": 12.0, "principal_values": [10.3, 10.9, 14.7]}], "localised_orbitals": [{"eV": 0.07, "spin": "up", "filling": 1.0, "share_on_the_near_atoms": 0.81, "largest_shares": {"N264": 0.39, "O120": 0.28, "O141": 0.06}}, {"eV": 0.24, "spin": "up", "filling": 1.0, "share_on_the_near_atoms": 0.65, "largest_shares": {"N264": 0.26, "O120": 0.18, "O260": 0.06, "O99": 0.05}}, {"eV": 3.42, "spin": "down", "filling": 0.0, "share_on_the_near_atoms": 0.89, "largest_shares": {"N264": 0.38, "O120": 0.26, "Zn58": 0.06}}, {"eV": 3.78, "spin": "down", "filling": 0.0, "share_on_the_near_atoms": 0.94, "largest_shares": {"N264": 0.45, "O120": 0.32}}], "included_correction_for_periodic_images_eV": 0.06, "near_atoms_angstrom": {"N264": [0.09, -0.09, 0.21], "O120": [0.43, -1.24, 0.46], "Zn58": [-1.06, 0.47, 1.97], "Hf183": [1.71, 1.53, -0.32], "Hf160": [-1.23, 0.37, -2.04], "O133": [0.47, 1.59, -1.94], "O141": [-2.59, -0.55, -0.75], "O206": [0.03, -1.17, -2.53], "Zn54": [0.93, -2.6, -1.09], "O244": [2.75, 0.49, 1.15], "O197": [-1.41, 2.27, 1.46], "O90": [-2.11, -1.14, 1.92], "O186": [2.74, 0.07, -1.46], "Zn57": [-2.31, -2.29, 0.26], "O214": [-2.28, 2.16, -1.5], "O223": [0.2, 0.6, 3.43], "O260": [-1.1, -3.16, -1.08], "O257": [1.49, 2.85, 1.45], "O108": [2.59, 2.98, -1.28], "O227": [-2.48, -0.8, -3.39], "O114": [-1.55, 1.32, -3.85]}}, "change of HSE06's formation energy in a cell of twice the area, eV": -0.02, "higher_forms_without_the_electronic_search": {"r²SCAN": [{"eV_higher": 0.23, "net_spin_moment_mu_B": 2, "new_bonds_angstrom": {"Zn51–O93": 2.14, "Zn51–N264": 2.15, "Zn58–N264": 2.06, "O197–N264": 1.27}, "broken_bonds_angstrom": {"Zn51–O197": 2.85, "Zn58–O197": 2.7, "Zn60–O223": 2.61}}, {"eV_higher": 0.24, "net_spin_moment_mu_B": 0, "new_bonds_angstrom": {"Zn51–O93": 2.19, "Zn51–N264": 2.03, "Zn58–N264": 2.06, "O188–N264": 1.49, "O197–N264": 1.44}, "broken_bonds_angstrom": {"Zn42–O188": 2.39, "Zn51–O197": 2.88, "Zn58–O197": 2.45, "Zn60–O223": 2.61}}, {"eV_higher": 0.32, "net_spin_moment_mu_B": 0, "new_bonds_angstrom": {"Zn51–O93": 2.11, "O94–Hf153": 2.62, "O120–N264": 1.5, "O133–Hf144": 2.28, "Hf160–N264": 2.25, "Hf183–N264": 2.15, "O197–N264": 1.41}, "broken_bonds_angstrom": {"Zn51–O197": 3.01, "O70–Hf153": 2.92, "Hf144–O200": 3.17}}, {"eV_higher": 0.63, "net_spin_moment_mu_B": 0, "new_bonds_angstrom": {"Zn51–O93": 2.1, "Zn52–O134": 2.08, "Zn54–O120": 2.16, "Zn60–O74": 2.14, "Hf160–N264": 2.29, "Hf183–N264": 2.19, "O197–N264": 1.25}, "broken_bonds_angstrom": {"Zn51–O197": 3.13, "Zn52–O252": 2.56, "Zn58–O197": 2.92, "Zn60–O223": 2.81, "O119–Hf171": 3.04, "Hf147–O229": 2.9}}, {"eV_higher": 0.69, "net_spin_moment_mu_B": 0, "new_bonds_angstrom": {"In18–O226": 2.41, "Zn51–O93": 2.13, "Hf148–N264": 2.19, "O188–N264": 1.49, "O197–N264": 1.42}, "broken_bonds_angstrom": {"Zn51–O226": 2.68, "Zn60–O223": 2.54, "Hf148–O197": 3.06}}, {"eV_higher": 0.81, "net_spin_moment_mu_B": 0, "new_bonds_angstrom": {"Zn54–O120": 2.02, "Zn58–N264": 2.12, "O120–N264": 1.25, "Hf160–N264": 2.34, "Hf183–N264": 2.48}, "broken_bonds_angstrom": {"Zn58–O120": 2.76, "O120–Hf160": 3.24, "O120–Hf183": 2.94}}, {"eV_higher": 1.33, "net_spin_moment_mu_B": 0, "new_bonds_angstrom": {"Zn30–O263": 2.23, "Zn51–O93": 2.09, "Zn51–N264": 2.05, "Zn54–O120": 2.11, "Zn58–N264": 2.3, "Zn60–O74": 2.16, "Zn61–N264": 2.16, "Hf183–O197": 2.27, "O188–N264": 1.31}, "broken_bonds_angstrom": {"Zn42–O188": 2.59, "Zn51–O197": 3.54, "Zn54–O255": 2.51, "Zn60–O223": 2.66, "Hf147–O229": 2.91}}, {"eV_higher": 1.5, "net_spin_moment_mu_B": 0, "new_bonds_angstrom": {"Zn58–N264": 2.24, "Zn61–N264": 2.19, "O141–N264": 1.5, "Hf180–N264": 2.13, "O188–N264": 1.45}, "broken_bonds_angstrom": {"Zn42–O188": 2.75, "Zn57–O141": 2.7, "Zn61–O259": 2.35, "O88–Hf152": 2.95}}]}}, {"charge": "0", "formation_energy_eV": {"HSE06": 3.77, "HISS": 3.8, "r²SCAN": 3.58}, "in_HSE06": {"net_spin_moment_mu_B": 1, "atoms": [{"atom": "N264", "bonds_angstrom": {"O120": 1.319, "Zn58": 2.036, "Hf183": 2.232, "Hf160": 2.316}, "bond_angles_degrees": [98.6, 100.0, 107.3, 108.7, 118.9, 122.5], "iao_charge": -0.56}, {"atom": "O120", "bonds_angstrom": {"N264": 1.319, "Zn54": 1.972}, "bond_angles_degrees": [122.5], "iao_charge": -0.49, "iao_charge_in_the_clean_stack": -0.94}, {"atom": "Zn58", "bonds_angstrom": {"O197": 1.948, "O90": 1.974, "O223": 1.976, "N264": 2.036}, "bond_angles_degrees": [97.9, 100.8, 102.6, 109.8, 119.8, 127.1], "iao_charge": 1.48, "iao_charge_in_the_clean_stack": 1.48}, {"atom": "Hf160", "bonds_angstrom": {"O206": 2.046, "O141": 2.108, "O133": 2.124, "O114": 2.139, "O214": 2.15, "O227": 2.252, "N264": 2.316}, "iao_charge": 1.48, "iao_charge_in_the_clean_stack": 1.52}, {"atom": "Hf183", "bonds_angstrom": {"O108": 1.988, "O244": 2.08, "O133": 2.081, "O186": 2.114, "N264": 2.232, "O257": 2.264}, "iao_charge": 1.5, "iao_charge_in_the_clean_stack": 1.53}], "new_bonds_angstrom": {"Zn54–O120": 1.97, "Zn58–N264": 2.04, "O120–N264": 1.32, "Hf160–N264": 2.32, "Hf183–N264": 2.23}, "broken_bonds_angstrom": {"Zn58–O120": 2.61, "O120–Hf160": 3.22, "O120–Hf183": 2.93}, "largest_move_of_a_host_atom_angstrom": {"within 5 Å": 1.64, "beyond": 0.12}, "hirshfeld_spins": {"O120": 0.41, "N264": 0.41, "Hf183": 0.06}, "hyperfine_couplings_MHz": [{"atom": "O120", "isotope": "O-17", "isotropic": -42.4, "principal_values": [-192.6, 30.7, 34.8]}, {"atom": "Hf183", "isotope": "Hf-177", "isotropic": 87.7, "principal_values": [76.7, 77.6, 108.7]}, {"atom": "N264", "isotope": "N-14", "isotropic": 18.5, "principal_values": [-7.3, -5.3, 68.2]}, {"atom": "O141", "isotope": "O-17", "isotropic": -7.0, "principal_values": [-12.7, -4.2, -4.2]}], "localised_orbitals": [{"eV": 0.69, "spin": "up", "filling": 1.0, "share_on_the_near_atoms": 0.9, "largest_shares": {"N264": 0.41, "O120": 0.3}}, {"eV": 1.19, "spin": "up", "filling": 1.0, "share_on_the_near_atoms": 0.91, "largest_shares": {"N264": 0.36, "O120": 0.28, "Zn58": 0.06}}, {"eV": 1.47, "spin": "down", "filling": 1.0, "share_on_the_near_atoms": 0.92, "largest_shares": {"N264": 0.37, "O120": 0.3, "Zn58": 0.06}}, {"eV": 3.86, "spin": "down", "filling": 0.0, "share_on_the_near_atoms": 0.94, "largest_shares": {"N264": 0.38, "O120": 0.36, "Hf183": 0.07}}], "included_correction_for_periodic_images_eV": 0.0, "near_atoms_angstrom": {"N264": [0.0, 0.0, 0.0], "O120": [0.53, -1.17, 0.31], "Zn58": [-0.89, 0.46, 1.77], "Hf183": [1.65, 1.47, -0.32], "Hf160": [-1.17, 0.36, -1.97], "O133": [0.52, 1.64, -2.06], "O141": [-2.62, -0.56, -0.75], "O206": [0.01, -1.17, -2.65], "Zn54": [0.93, -2.54, -1.05], "O90": [-2.08, -1.11, 1.9], "O244": [2.77, 0.52, 1.15], "O197": [-1.41, 2.31, 1.44], "O186": [2.72, 0.05, -1.46], "Zn57": [-2.28, -2.27, 0.26], "O214": [-2.22, 2.17, -1.5], "O223": [0.21, 0.61, 3.41], "O260": [-1.13, -3.15, -1.13], "O257": [1.5, 2.86, 1.46], "O108": [2.57, 2.97, -1.24], "O227": [-2.52, -0.8, -3.35], "O114": [-1.53, 1.3, -3.85]}}, "change of HSE06's formation energy in a cell of twice the area, eV": 0.0, "higher_forms_without_the_electronic_search": {"HSE06": [{"eV_higher": 0.08, "net_spin_moment_mu_B": 1, "new_bonds_angstrom": {"Ga3–O67": 2.17, "In18–N264": 2.19, "Zn30–O263": 2.18, "Zn51–O93": 2.16, "Zn54–O120": 2.09, "Zn58–N264": 2.0, "Hf160–O197": 2.57, "Hf180–O214": 2.54, "Hf183–O197": 2.22, "O197–N264": 1.35}, "broken_bonds_angstrom": {"In18–O197": 2.79, "Zn51–O197": 4.13, "Zn58–O197": 2.74, "Hf147–O229": 2.9}}], "r²SCAN": [{"eV_higher": 0.05, "net_spin_moment_mu_B": 1, "new_bonds_angstrom": {"In18–N264": 2.22, "Zn30–O263": 2.15, "Zn51–O93": 2.14, "Zn54–O120": 2.09, "Zn58–N264": 2.0, "O94–Hf153": 2.57, "O133–Hf144": 2.34, "Hf148–N264": 2.62, "Hf160–O197": 2.49, "Hf171–O202": 2.77, "Hf180–O214": 2.53, "Hf183–O197": 2.19, "O197–N264": 1.37}, "broken_bonds_angstrom": {"In18–O197": 2.85, "Zn51–O197": 4.25, "Zn58–O197": 2.76, "O70–Hf153": 2.88, "O119–Hf171": 3.07, "Hf144–O200": 3.08, "Hf147–O229": 2.88}}, {"eV_higher": 0.16, "net_spin_moment_mu_B": 1, "new_bonds_angstrom": {"Zn30–O263": 2.16, "Zn51–O93": 2.16, "Zn54–O120": 1.95, "Zn58–N264": 2.15, "Zn60–O74": 2.16, "Hf160–N264": 2.37, "Hf183–N264": 2.17, "O197–N264": 1.33}, "broken_bonds_angstrom": {"Zn51–O197": 2.89, "Zn58–O197": 2.81, "Zn60–O223": 2.73, "O119–Hf171": 3.14}}, {"eV_higher": 0.26, "net_spin_moment_mu_B": 1, "new_bonds_angstrom": {"O141–N264": 1.35, "Hf160–N264": 2.12, "Hf180–N264": 2.13}, "broken_bonds_angstrom": {"O141–Hf160": 3.35}}, {"eV_higher": 0.48, "net_spin_moment_mu_B": 1, "new_bonds_angstrom": {"Zn54–O120": 2.1, "Zn58–N264": 1.98, "O120–N264": 1.35, "Hf160–N264": 2.23, "Hf183–N264": 2.18}, "broken_bonds_angstrom": {"Zn54–O206": 2.57, "Zn58–O120": 2.83}}, {"eV_higher": 0.76, "net_spin_moment_mu_B": 1, "new_bonds_angstrom": {"In18–O226": 2.49, "Zn30–O263": 2.1, "Zn51–O93": 2.15, "Zn51–N264": 2.03, "Zn52–O134": 2.08, "Zn54–O120": 2.18, "Zn58–N264": 2.07, "Zn60–O74": 2.12, "Zn61–N264": 2.24, "Hf171–O202": 2.76, "Hf179–O198": 2.61, "Hf183–O197": 2.13, "O188–N264": 1.4}, "broken_bonds_angstrom": {"Zn25–O87": 2.91, "Zn42–O188": 2.6, "Zn51–O197": 3.79, "Zn52–O203": 2.94, "Zn58–O197": 2.62, "Zn60–O223": 2.87, "O119–Hf171": 3.0, "Hf147–O229": 2.87}}, {"eV_higher": 1.09, "net_spin_moment_mu_B": 1, "new_bonds_angstrom": {"Zn58–N264": 2.14, "Zn61–N264": 2.13, "Hf180–N264": 2.09, "O188–N264": 1.39}}]}}, {"charge": "−1", "formation_energy_eV": {"HSE06": 6.26, "HISS": 6.95, "r²SCAN": 5.11}, "in_HSE06": {"net_spin_moment_mu_B": 0, "atoms": [{"atom": "N264", "bonds_angstrom": {"O197": 1.466, "Zn58": 2.012, "In18": 2.141, "Hf148": 2.255}, "bond_angles_degrees": [89.0, 92.3, 102.1, 103.8, 116.2, 144.6], "iao_charge": -0.77}, {"atom": "In18", "bonds_angstrom": {"O126": 2.032, "N264": 2.141, "O257": 2.155, "O263": 2.256, "O252": 2.292}, "iao_charge": 1.01, "iao_charge_in_the_clean_stack": 1.07}, {"atom": "O197", "bonds_angstrom": {"N264": 1.466, "Hf183": 2.1, "Hf160": 2.243}, "bond_angles_degrees": [93.4, 108.3, 117.1], "iao_charge": -0.5, "iao_charge_in_the_clean_stack": -1.1}, {"atom": "Zn30", "bonds_angstrom": {"O134": 1.902, "O231": 2.006, "O226": 2.038, "O263": 2.063}, "bond_angles_degrees": [79.5, 93.9, 97.0, 113.0, 116.3, 155.1], "iao_charge": 1.49, "iao_charge_in_the_clean_stack": 1.5}, {"atom": "O126", "bonds_angstrom": {"Ga2": 1.797, "In18": 2.032}, "bond_angles_degrees": [129.1], "iao_charge": -0.93, "iao_charge_in_the_clean_stack": -0.95}, {"atom": "Zn51", "bonds_angstrom": {"O193": 1.864, "O252": 1.947, "O226": 2.052, "O93": 2.142}, "bond_angles_degrees": [80.9, 90.6, 95.5, 96.9, 128.8, 140.1], "iao_charge": 1.47, "iao_charge_in_the_clean_stack": 1.48}, {"atom": "Zn54", "bonds_angstrom": {"O99": 2.057, "O260": 2.075, "O120": 2.123}, "bond_angles_degrees": [103.2, 103.8, 146.4], "iao_charge": 1.52, "iao_charge_in_the_clean_stack": 1.54}, {"atom": "O69", "bonds_angstrom": {"Hf153": 2.06, "Hf144": 2.097, "Hf147": 2.383}, "bond_angles_degrees": [92.4, 114.9, 142.6], "iao_charge": -0.84, "iao_charge_in_the_clean_stack": -0.86}], "new_bonds_angstrom": {"Ga3–O67": 2.11, "In18–N264": 2.14, "Zn30–O263": 2.06, "Zn51–O93": 2.14, "Zn54–O120": 2.12, "Zn58–N264": 2.01, "O94–Hf153": 2.49, "O133–Hf144": 2.26, "Hf148–N264": 2.26, "Hf160–O197": 2.24, "Hf171–O202": 2.64, "Hf180–O214": 2.4, "Hf183–O197": 2.1, "O197–N264": 1.47}, "broken_bonds_angstrom": {"In18–O197": 2.84, "Zn30–O126": 2.52, "Zn51–O197": 4.48, "Zn54–O69": 2.37, "Zn58–O197": 2.76, "O70–Hf153": 2.92, "O75–Hf165": 3.05, "O119–Hf171": 3.17, "Hf144–O200": 3.17, "Hf147–O229": 2.97, "Hf160–O227": 2.89, "Hf164–O233": 2.85}, "largest_move_of_a_host_atom_angstrom": {"within 5 Å": 2.02, "beyond": 0.62}, "localised_orbitals": [{"eV": 0.93, "spin": "both", "filling": 1.0, "share_on_the_near_atoms": 0.88, "largest_shares": {"N264": 0.37, "O197": 0.22, "Zn58": 0.09}}, {"eV": 1.29, "spin": "both", "filling": 1.0, "share_on_the_near_atoms": 0.92, "largest_shares": {"N264": 0.45, "O197": 0.16, "O188": 0.08}}], "included_correction_for_periodic_images_eV": 0.04, "near_atoms_angstrom": {"O120": [0.2, -0.26, -0.05], "Zn58": [-0.82, 0.26, 1.68], "Hf160": [-1.11, 0.56, -1.62], "Hf183": [1.56, 1.45, -0.19], "O197": [-0.4, 2.19, -0.25], "Zn54": [0.66, -2.21, -0.76], "N264": [-1.18, 2.12, 0.99], "O133": [0.76, 1.32, -2.26], "O206": [-0.28, -1.1, -2.55], "O141": [-2.64, -0.56, -0.72], "O186": [2.76, 0.08, -1.37], "O244": [2.79, 0.49, 1.22], "O90": [-2.09, -1.22, 1.95], "Zn57": [-2.48, -2.29, 0.31], "O223": [0.25, 0.47, 3.37], "O260": [-1.2, -3.09, -0.96], "O257": [1.54, 2.84, 1.59], "O99": [2.63, -2.47, -0.24], "Hf144": [1.66, -0.53, -3.2], "O214": [-2.61, 2.09, -1.53], "O69": [1.83, -2.58, -2.79], "In18": [-0.34, 3.72, 2.14], "Hf148": [-2.72, 3.47, 0.06], "O263": [-1.18, 4.96, 0.45], "Zn51": [-2.97, 2.51, 3.41], "O231": [-3.44, -3.99, 0.45], "Hf147": [3.0, -4.14, -1.43], "O252": [-1.27, 3.09, 4.14], "O193": [-4.14, 1.05, 3.48], "O226": [-3.0, 4.11, 2.13], "O134": [-2.65, -3.73, 3.19], "Ga2": [1.15, -4.42, 3.39], "Zn30": [-2.33, -4.99, 1.8], "Hf153": [1.95, -3.79, -4.45], "O126": [-0.26, 5.5, 3.13], "O93": [-4.17, 3.85, 4.58]}}, "higher_forms_without_the_electronic_search": {"HSE06": [{"eV_higher": 0.07, "net_spin_moment_mu_B": 0, "new_bonds_angstrom": {"Zn54–O120": 2.09, "Zn58–N264": 1.91, "O120–N264": 1.48, "Hf160–N264": 2.14, "Hf171–O227": 2.54, "Hf179–O198": 2.75, "Hf183–N264": 2.06}, "broken_bonds_angstrom": {"Zn54–O206": 2.65, "Zn58–O120": 2.99, "O119–Hf171": 3.05, "Hf160–O227": 2.89}}], "r²SCAN": [{"eV_higher": 0.14, "net_spin_moment_mu_B": 0, "new_bonds_angstrom": {"Zn54–O120": 2.08, "Zn58–N264": 1.91, "O120–N264": 1.51, "Hf160–N264": 2.16, "Hf183–N264": 2.06}, "broken_bonds_angstrom": {"Ga3–O67": 2.65, "Zn54–O206": 2.62, "Zn58–O120": 2.99}}, {"eV_higher": 0.25, "net_spin_moment_mu_B": 0, "new_bonds_angstrom": {"In17–O99": 2.41, "Zn54–O120": 1.96, "Zn58–N264": 1.93, "O120–N264": 1.49, "Hf160–N264": 2.21, "Hf183–N264": 2.08}, "broken_bonds_angstrom": {"Zn58–O120": 2.81, "O120–Hf160": 3.1}}, {"eV_higher": 0.7, "net_spin_moment_mu_B": 0, "new_bonds_angstrom": {"Zn57–N264": 2.07, "O141–Hf171": 2.26, "O141–N264": 1.53, "Hf160–N264": 2.14, "Hf171–O227": 2.72, "Hf180–N264": 2.11}, "broken_bonds_angstrom": {"O94–Hf178": 3.11, "O141–Hf160": 3.34}}, {"eV_higher": 1.1, "net_spin_moment_mu_B": 0, "new_bonds_angstrom": {"Zn27–N264": 1.96, "Zn58–N264": 1.89, "Zn61–N264": 1.89, "O90–N264": 1.52}, "broken_bonds_angstrom": {"Ga3–O67": 2.71, "Zn58–O90": 2.63, "Zn61–O90": 3.06}}, {"eV_higher": 1.59, "net_spin_moment_mu_B": 0, "new_bonds_angstrom": {"Zn58–N264": 2.04, "Zn61–N264": 2.0, "O141–Hf177": 2.68, "Hf180–N264": 2.02, "O188–N264": 1.52}}]}}], "charges_tried_and_not_held": {"r²SCAN": {"−2": "an electron lay in the stack's own empty states, wholly or in part", "−3": "an electron lay in the stack's own empty states, wholly or in part"}}, "agreement_of_the_functionals": {"formation_energies_of_one_sign": "6 of 7"}, "run_times": ["r²SCAN relaxation in our DFT code, 26 runs (263 to 264 atoms): 108 to 2,868 s each on 16 vCPUs (AMD EPYC, Intel Xeon, Intel Xeon 6975P-C, Intel Xeon Platinum 8488C).", "search of the defect's forms with the learned potential PET-MAD, 2 runs (264 atoms): 389 to 442 s each on 16 vCPUs (AMD EPYC).", "r²SCAN single point with a search for lower states in our DFT code, 6 runs (263 to 264 atoms): 173 to 1,428 s each on 32 vCPUs (AMD EPYC, Intel Xeon).", "r²SCAN rough single points on the proposed forms in our DFT code, 7 runs (264 atoms): 191 to 355 s each on 16 vCPUs (AMD EPYC, Intel Xeon, Intel Xeon 6975P-C).", "relaxations with a learned potential, and not DFT, 11 runs (264 atoms): 5 to 17 s each on one shared H100.", "r²SCAN relaxation in our DFT code, 34 runs (263 to 264 atoms): 17 to 61 s each on one H100.", "r²SCAN single point with a search for lower states in our DFT code, 3 runs (264 atoms): 19 to 23 s each on one H100.", "HSE06 relaxation in our DFT code, 2 runs (263 to 526 atoms): 42 to 44 s each on one H200.", "HSE06 single point with a search for lower states in our DFT code (263 atoms): 1,211 s on 32 vCPUs (AMD EPYC).", "HSE06 relaxation in our DFT code, 16 runs (264 to 527 atoms): 30 to 219 s each on one H100.", "HSE06 single point with a search for lower states in our DFT code, 14 runs (264 atoms): 58 to 504 s each on one H100.", "HISS single point with a search for lower states in our DFT code, 7 runs (264 atoms): 71 to 256 s each on one H100.", "HISS single point with a search for lower states in our DFT code (263 atoms): 1,617 s on 32 vCPUs (AMD EPYC).", "TASK single point with a search for lower states in our DFT code, 7 runs (264 atoms): 20 to 51 s each on one H100.", "TASK single point with a search for lower states in our DFT code (263 atoms): 174 s on 32 vCPUs (AMD EPYC)."]}